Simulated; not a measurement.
{"step": "H2* → 2 H*", "face": "Co(0001)", "about": "Part of a network of reactions for the thermal atomic layer deposition of Co on itself. The slab was cut from the crystal at rev-vdW-DF2's lattice (a = 2.478, c = 4.003 Å), and is 6.0 Å thick, with its lowest 50% of atoms held. It's a magnet in rev-vdW-DF2, with up to 1.7 μB on an atom, and the learned potentials that proposed its structures take no spin. In rev-vdW-DF2's tests of this slab with Cl, CO and an adatom, a finer k-mesh than the energies' moved an energy of adsorption by up to 0.02 eV (1.2%), a wider cell (where the site was the same) by 0.01 eV (0.7%), and more held layers by 0.02 eV (0.9%), where the percentages are of those energies' mean size. r²SCAN+rVV10 makes the clean slab a stronger magnet than rev-vdW-DF2 does (1.80 μB an atom against 1.67), and can stand apart on it: counted from CH₄ and H₂, it puts a C atom 0.67 eV higher, against at most 0.13 on the pure metals without spin.", "method": "Plane-wave PAW DFT in our DFT code. rev-vdW-DF2 made the structures and vibrations, from starts that learned potentials proposed, and r²SCAN+rVV10, optB88-vdW and RPBE are single points on those structures. optB88-vdW is close kin to rev-vdW-DF2, so their agreement shows little, and RPBE has no dispersion, so it binds large fragments too weakly. A star marks what is adsorbed. Each fragment is alone in its cell on a clean face, where a film that grows is crowded and rough. Energies are electronic, with no zero-point energy unless they say so. The slab is Co64, with its lowest 32 atoms held, in a cell of 0.85 nm² by 22.5 Å, with a dipole correction. Its k-mesh is 2×2 shifted for structures and 3×3 shifted for energies, which are extrapolated from a Gaussian smearing of 0.2 eV. Each energy had a search for lower electronic states. rev-vdW-DF2's also tested for a magnet, and the other methods have spin only where it found one. Wavenumbers are with the slab held still, so by the reduced mass the stretch of a bond to one of its atoms is too low, by up to about half where that atom is much the lighter. Reactants and products are each at their lowest found, and apart, from runs that aren't among those timed here. For a metal complex that any cycle doses, a whole silane, H2, O2, O3 and N2O, that is only among the forms in which it lands from the gas. Free molecules and solids were relaxed in rev-vdW-DF2 too, in cells and meshes of their own, and each method has one cutoff for them and the slab. Atoms count as bonded within 1.22 times the sum of their covalent radii plus 0.1 Å, and hollows of different stacking aren't told apart.", "search": "The learned potential PET-MAD began 18 scans and 40 guesses with the bonds half made, and refined the lowest, which it also tried at 24 other places. Another learned potential climbed from 32 copies of the lowest tops. DFT tried 2 of the lowest paths, and a lower one may exist. Moves between sites and conformers are taken to be faster than the step. One calculator jumped between all these structures, which is the likely cause of any warning on its trajectory's energy.", "known_errors": ["Against 15 barriers of small molecules on Ru, Rh, Ir and NiAl, derived from measurements (three are those of functionals that match molecular beams, one of them RPBE), the mean absolute error was 0.41 eV (46% of the mean size) in rev-vdW-DF2, 0.50 (55%) in r²SCAN+rVV10, 0.35 (39%) in optB88-vdW and 0.16 (18%) in RPBE. On average rev-vdW-DF2 put the 7 from the gas 0.56 eV (77%) too low, the 5 splittings on the surface 0.29 eV (31%) too low and the 3 recombinations 0.28 eV (22%) too high. In rev-vdW-DF2, 29 differences between them of over 0.2 eV (0.87 on average) were 58% off, and 86% had the right sign. So rev-vdW-DF2 missed our pass mark (0.2 eV and 25%, with differences under 50% off and 85% right in sign). RPBE met it. Trends between faces are barely tested. No measured case had a halogen, a precursor or a large ligand, or was on Mo or a silicide.", "A random 162 steps were searched again on PET-MAD alone, about three times as hard and from another seed. In rev-vdW-DF2 its top was over 0.1 eV lower (about 14% of a typical barrier) in 24, and that much higher in 11. Only 10 of the lower ones were converged saddles that lead to the products, and those were at most 0.5 eV lower.", "As a test of the program alone, VASP made r²SCAN+rVV10 single points on the same structures for 1099 steps of smaller fragments without spin. Its barriers differed from our DFT code's by a mean 0.004 eV (0.6% of their mean size), and by at most 0.03."], "outcome": "The top is a saddle that was converged on DFT's forces, with a negative curvature along its mode. DFT relaxations from its two sides gave the structures before and after it. Those could stop at 0.05 eV/Å, so either may be a shelf and no true minimum. It's the highest point of a path of several stages, not all of which DFT followed. The reactants are still whole on both sides of this saddle, so it only changes how they're bound. ", "reaction_energy_eV": {"rev-vdW-DF2": -0.81, "r²SCAN+rVV10": -0.94, "optB88-vdW": -0.78, "RPBE": -0.78, "range": "0.16 eV, 19% of their mean size (0.16 eV without RPBE)", "signs": "agree"}, "in_rev-vdW-DF2": {"apart": {"H2*": "H to 1 Co (×2)", "H*": "H to 3 Co"}, "along_the_path": {"before": {"eV_against_the_top_on_the_structures_mesh": -0.05, "parting_H1–H2_Å": 0.75, "bonded": "no bond to the slab"}, "top": {"eV_against_the_top_on_the_structures_mesh": 0.0, "parting_H1–H2_Å": 0.76, "bonded": "no bond to the slab"}, "after": {"eV_against_the_top_on_the_structures_mesh": -0.29, "parting_H1–H2_Å": 0.89, "bonded": "H to 1 Co (×2)"}}, "at_the_top": {"bonds_to_the_slab_Å": "none, and the nearest contact is 2.41 Å", "own_bonds_Å": {"H1–H2": 0.76}, "bader_charge_e": -0.01, "bader_charges_e": {"H1": -0.02, "H2": 0.0}, "work_function_eV": {"clean": 5.21, "with_it": 5.02}, "moment_of_the_cell_μB": {"clean": 106.89, "with_it": 106.86}, "largest_move_of_a_slab_atom_Å": 0.05, "wavenumbers_cm-1": "211i 90i 137 198 267 4130", "structure_Å": "H1 0.00 0.00 2.42; H2 -0.69 0.25 2.62"}}, "doubts": ["Some of these results are doubtful; see the notes after them."], "notes_on_the_results": {"doubts": ["The top has a second imaginary mode, of 90i cm⁻¹, so a lower structure may lie near.", "On PET-MAD the molecule broke as it landed in 35 of 40 tries, so it probably also has a faster way to split than this one."]}, "run_times": ["a search for a fragment's poses with the learned potential PET-MAD (66 atoms): 395 s on 16 vCPUs (Intel Xeon).", "a search for a step's saddles with the learned potential PET-MAD (66 atoms): 900 s on 16 vCPUs (Intel Xeon).", "rev-vdW-DF2 search for a saddle and its ends in our DFT code, with the learned potential PET-MAD choosing the steps (66 atoms): 2,287 s on 16 vCPUs (AMD EPYC).", "rev-vdW-DF2 relaxation of a slab in our DFT code (64 atoms): 82 s on 16 vCPUs (Intel Xeon).", "rev-vdW-DF2 single point on a slab in our DFT code, with a search for lower electronic states, 3 runs (64 to 66 atoms): 138 to 294 s each on 16 vCPUs (Intel Xeon).", "r²SCAN+rVV10 single point on a slab in our DFT code, with a search for lower electronic states, 2 runs (64 to 66 atoms): 241 to 387 s each on 16 vCPUs (AMD EPYC, Intel Xeon).", "optB88-vdW single point on a slab in our DFT code, with a search for lower electronic states, 2 runs (64 to 66 atoms): 133 to 277 s each on 16 vCPUs (AMD EPYC, Intel Xeon).", "RPBE single point on a slab in our DFT code, with a search for lower electronic states, 2 runs (64 to 66 atoms): 106 to 124 s each on 16 vCPUs (AMD EPYC).", "searches for saddles and their ends with a learned potential, and not DFT (66 atoms): 8 s on one shared H100.", "rev-vdW-DF2 force constants of an adsorbate by finite differences in our DFT code (66 atoms): 354 s on 16 vCPUs (Intel Xeon)."]}